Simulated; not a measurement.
{"formula": "TlAsOF4", "space_group": "P2_1/c", "property": "relaxed structure and formation energy", "method": {"name": "r²SCAN", "program": "our DFT code", "known_error": "On oxides and halides in our tests, it missed measured formation enthalpies by 0.07 eV per atom and volumes by 1% on average. Its competing phases and elements may have used any of our builds. Put on one zero, their energies agreed within 0.13 meV per atom in nine of ten, but about one magnetic run in fifty ended in another state."}, "notes": ["A learned potential took the relaxation's first steps, and DFT finished it. No distortion of lower symmetry was looked for, except any that an order of spins or orbitals brings, so the crystal may be unstable against one.", "The values with spin–orbit coupling rest on a further run, with no atom moved. All the others leave it out. In our tests on six compounds, our DFT code and VASP differed by 0.01 eV per atom on average in the coupling's effect on the formation energy.", "The hull is built from a list of measured and predicted phases of these elements, in the same method. Most of those were relaxed by a learned potential and then loosely by DFT, which in a few left the potential's cell as it was.", "Without spin–orbit coupling, which lowers free atoms of Tl, Pb, Bi and Po, the cohesive energy is too high.", "A label such as F1 counts that element's sites, in the structure's order.", "Our list of phases has no other structure of this formula, so none was compared.", "The gap of a halide in r²SCAN is typically 25 to 35% too narrow, by our tests."], "values": {"formation_energy_eV_per_atom": -2.085, "energy_above_hull_meV_per_atom": 0, "cohesive_energy_eV_per_atom": 3.7, "band_gap_eV": 4.89, "gap_is_direct": false, "least_direct_gap_eV": 5.01, "density_g_per_cm3": 5.65, "volume_Å3_per_atom": 15.58, "magnetic_order": "none", "formation_energy_with_spin_orbit_eV_per_atom": -2.054, "band_gap_with_spin_orbit_eV": 4.81, "least_direct_gap_with_spin_orbit_eV": 4.93, "dimensions_of_bonding": 3, "is_polar": false, "nearest_neighbours_Å": {"As–F": 1.75, "As–O": 1.8, "Tl–F": 2.81}, "neighbours": {"Tl": "11 F at 2.81 to 3.45 Å and 1 O at 2.88 Å [distorted TlF₁₁O cuboctahedron]", "As": "4 F at 1.75 to 1.78 Å and 2 O at 1.80 and 1.81 Å [AsF₄O₂ octahedron, angles 84 to 94°]", "O": "2 As at 1.80 and 1.81 Å (96° apart) and 1 Tl at 2.88 Å", "F1 and F4": "1 As at 1.76 to 1.78 Å and 3 Tl at 2.86 to 3.37 Å", "F2 and F3": "1 As at 1.75 to 1.77 Å and 2 Tl at 2.81 to 3.17 Å"}, "shortest_distances_of_other_pairs_Å": {"Tl–As": 3.72}, "lowest_mixture_of_other_formulas": [{"formula": "TlAsF6", "space_group": "R-3", "share_of_atoms": 0.762, "formation_energy_eV_per_atom": -2.337, "structure_is_from": "the Materials Project"}, {"formula": "TlAsO3", "space_group": "R-3", "share_of_atoms": 0.238, "formation_energy_eV_per_atom": -1.251, "structure_is_by_analogy": true}], "energy_above_that_mixture_meV_per_atom": -7}, "structure": {"cell": {"a": 5.171, "b": 5.997, "c": 14.779, "beta": 107.79}, "sites": [["Tl", "4e", 0.1604, 0.1373, 0.1478], ["As", "4e", 0.4891, 0.1192, 0.4221], ["O", "4e", 0.3062, 0.1005, 0.5075], ["F", "4e", 0.2726, 0.5754, 0.8432], ["F", "4e", 0.2797, 0.17, 0.8561], ["F", "4e", 0.2928, 0.6659, 0.5154], ["F", "4e", 0.3187, 0.62, 0.1577]], "relaxed_in": "r²SCAN", "before_relaxation": {"source": "a guess, made by putting other elements into another crystal's structure, and relaxing or resizing it with learned potentials", "space_group": "P2_1/c", "cell": {"a": 5.259, "b": 6.006, "c": 14.961, "beta": 108.81}, "sites": [["Tl", "4e", 0.1722, 0.1413, 0.1501], ["As", "4e", 0.4886, 0.1231, 0.4241], ["O", "4e", 0.3087, 0.0991, 0.5076], ["F", "4e", 0.2723, 0.5679, 0.8435], ["F", "4e", 0.2807, 0.1647, 0.8591], ["F", "4e", 0.2959, 0.664, 0.5117], ["F", "4e", 0.3236, 0.6286, 0.1547]]}}, "notes_on_the_results": {"notes": ["Through its 1 O and 11 F, Tl shares faces with 2 Tl and 3 As, edges with 5 Tl, and corners with 2 Tl and 4 As. Through its 2 O and 4 F, As shares faces with 3 Tl, an edge with 1 As, and corners with 4 Tl.", "The formation energy is relative to hcp Tl, black As (not its usual form), O₂ molecules and F₂ molecules.", "The relaxed crystal is itself among the listed phases, one built by analogy with a form of KAsOF₄.", "No moments survive from a start with parallel spins.", "The band gap is indirect, from a point near k = (0.23, 0.44, −0.4) to the zone-boundary point k = (0.5, 0, 0). The least direct gap lies at a point near k = (0, 0.47, 0). Here k is in the reciprocal axes of the conventional cell."]}, "run_times": {"relaxation_and_ground_state": ["The learned potential PET-MAD, first guess at the structure, which DFT may not use (28 atoms): 19 s on 4 vCPUs (AMD EPYC).", "Our DFT code, r²SCAN single point (28 atoms, 24 k-points, spin-polarised): 17 s on 16 vCPUs (Intel Xeon).", "Our DFT code, r²SCAN single point (28 atoms, 18 k-points): 22 s on 4 vCPUs (Intel Xeon).", "Our DFT code, r²SCAN relaxation, 2 runs (28 atoms): 29 s (100 k-points, 2 steps) and 30 s (24 k-points, 9 steps) on 16 vCPUs (Intel Xeon).", "Our DFT code, r²SCAN single point with band energies, 3 runs (28 atoms, 24 k-points): from 14 s (bands at 24 k-points) to 26 s (bands at 60 k-points) on 16 vCPUs (Intel Xeon), summing to 62 s.", "Our DFT code, r²SCAN+SOC single point with band energies (28 atoms, 18 k-points, bands at 14 k-points): 25 s on 16 vCPUs (Intel Xeon).", "Together these used 46 vCPU-minutes."]}}